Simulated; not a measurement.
{"molecule": "InCl(AsH3)", "what": "The cross section and rate for the ionisation of (arsine)chloroindium by electrons, with its polarisability, in the gas", "formula": "H3AsClIn", "ligands": {"AsH3": "arsine"}, "about": "Each species is calculated as one molecule in vacuum, in its lowest form found. Molecules are chosen to fill series, and some have never been made.", "series": ["The ions of MCl(AsH3), in the gas", "The ions of In(AsH3)X, in the gas", "The ions of InClL (L neutral), in the gas", "The ions of InClₙ(AsH3), in the gas"], "method": {"structure": "The lowest form found of the neutral, a singlet, from starts that the learned potential OrbMol-v2 proposed. It was relaxed in ωB97X-D3(BJ), in PySCF.", "cross_section": "The binary-encounter-Bethe (BEB) model of Kim and Rudd (Phys. Rev. A 50, 3954), a formula with no fitted constant, on the binding and kinetic energies of Hartree–Fock orbitals from PySCF 2.15.1. Those are in def2-TZVP. The level with the largest share (96%) of the orbital that ωB97X-D3(BJ)'s ion lacks is moved to ωB97M-V's vertical ionisation energy, as is any that lies above that, and the others keep Hartree–Fock's energies, which are often too deep. The rates depend strongly on those levels, so they're rougher than the peak. It's the total over all the ions that a collision gives, but leaves out excitation followed by autoionisation. Orbitals of like energies are listed together. Atoms beyond Ne have that basis uncontracted, and SBKJC core potentials, after Huo and Kim (Chem. Phys. Lett. 319, 576). Ionisation from those cores is left out.", "on_G₀W₀'s_levels": "The same sum, on ωB97X-D3(BJ)'s orbitals in that basis, with their binding energies from PySCF's G₀W₀ (density-fitted, by analytic continuation), and with no level moved. Each estimates a band of the photoelectron spectrum, without spin–orbit coupling, though beyond about 20 eV a real band often breaks up into satellites. Levels that DFT puts deeper than 40 eV only keep DFT's energies, and are marked so. A level's make-up is Löwdin's, in the free atoms' orbitals.", "dipole_and_polarisability": "ωB97M-V without its VV10 term, in PySCF, with all electrons in x2c-TZVPPall and diffuse functions. The polarisability is the electronic part alone, from the dipole in small static fields."}, "checks_against_measurements": ["On 13 measured peak cross sections of main-group molecules (etchants, CO2 and halides of Si, Ga, Ge and Sn), BEB on Hartree–Fock's levels is off by a mean of 1.54 Å² (20.6%), and it misses the limits that were set beforehand (20% in values, 50% in their differences, and 85% of those with the right sign). Its mean signed error is -9.8%, and its largest is 3.71 Å². Its differences between related molecules are 38% off, and 10 of the 11 that are clearly not zero have the right sign. On those 13, BEB on G₀W₀'s levels is off by 22.7%, and misses the limits too. On 7 more (alcohols, oxides of nitrogen and C2H2), which are too few to judge, the two are off by 12.5% and 20.6%, or 16.1% and 19.5% with a rough value for SiMe4.", "The rates, and the cross sections away from the peak, aren't checked.", "On 240 measured photoelectron bands up to 20 eV, of 50 small closed-shell molecules with no metal (matched in order), G₀W₀ is off by a mean of 0.24 eV (1.6%) and at most 1.0 eV, which passes the limit of 3% that was set beforehand. On 58 measured first bands of closed shells, many with heavy atoms, G₀W₀ is off by a mean of 0.15 eV (1.3%) and at most 0.5 eV, which passes the limit of 3% that was set beforehand. Radicals' aren't checked.", "On 16 measured polarisabilities (of hydrides, halides, three metallocenes and OsO4), ωB97M-V is off by a mean of 0.31 Å³ (3.6%), which passes the limit of 6% that was set beforehand, as do its trends. It had no case like this one, so this counts as unchecked."], "vertical_ionisation_energy_eV": {"ωB97M-V": 8.95, "PBE0-D3(BJ)": 8.76, "r²SCAN-D4": 8.71, "B2GP-PLYP-D3(BJ)": 8.95, "CCSD(T)": 9.02}, "Hartree–Fock_orbitals_[binding_eV,kinetic_eV,electrons]": [[8.7, 18.7, 2, "moved to the ionisation energy"], [10.7, 18.1, 2], [11.4, 22.1, 2], [11.6, 20.1, 2], [13.6, 19.1, 2], [14.0, 15.0, 4], [23.3, 10.0, 2], [27.0, 65.0, 2], [27.9, 122.9, 8], [28.6, 71.6, 2], [97.4, 89.5, 6], [144.7, 59.8, 2]], "BEB_cross_section_Å²": {"10 eV": 0.247, "12 eV": 1.04, "15 eV": 3.03, "20 eV": 6.28, "30 eV": 9.95, "50 eV": 12.5, "70 eV": 12.8, "100 eV": 12.0, "200 eV": 9.25, "500 eV": 5.39, "1000 eV": 3.27}, "its_peak": {"eV": 63, "Å²": 12.8}, "BEB_rate_coefficient_for_Maxwellian_electrons_m³_per_s": {"kT = 2 eV": {"value": 5.5e-16, "with_the_methods'_highest_and_lowest_ionisation_energies": [5.3e-16, 6e-16]}, "kT = 3 eV": {"value": 4e-15, "with_the_methods'_highest_and_lowest_ionisation_energies": [3.9e-15, 4.2e-15]}, "kT = 5 eV": {"value": 2.3e-14, "with_the_methods'_highest_and_lowest_ionisation_energies": [2.3e-14, 2.4e-14]}, "kT = 10 eV": {"value": 1e-13, "with_the_methods'_highest_and_lowest_ionisation_energies": [1e-13, 1.1e-13]}}, "on_G₀W₀'s_levels": {"G₀W₀_levels_[binding_eV,kinetic_eV,electrons,make-up]": [[9.0, 20.9, 2, "47% In 5s, 28% Cl 3p"], [10.2, 20.6, 2, "60% Cl 3p, 25% As 4p"], [10.6, 22.4, 2, "95% Cl 3p"], [10.9, 18.7, 2, "52% Cl 3p, 30% As 4p"], [13.0, 17.8, 2, "28% Cl 3p, 28% In 5s"], [13.4, 14.9, 2, "51% H 1s, 45% As 4p"], [13.4, 16.1, 2, "33% As 4p, 30% H 1s"], [20.9, 10.5, 2, "61% As 4s, 34% H 1s"], [23.2, 81.2, 2, "59% In 4d, 36% Cl 3s"], [24.3, 53.6, 2, "53% Cl 3s, 40% In 4d"], [24.6, 121.4, 8, "100% In 4d"], [85.1, 89.8, 6, "100% In 4p", "DFT's"], [128.3, 60.5, 2, "100% In 4s", "DFT's"]], "BEB_cross_section_Å²": {"10 eV": 0.214, "12 eV": 1.31, "15 eV": 3.61, "20 eV": 7.02, "30 eV": 11.1, "50 eV": 13.8, "70 eV": 14.0, "100 eV": 13.1, "200 eV": 10.1, "500 eV": 5.86, "1000 eV": 3.55}, "its_peak": {"eV": 62, "Å²": 14.0}, "BEB_rate_coefficient_for_Maxwellian_electrons_m³_per_s": {"kT = 2 eV": 6.4e-16, "kT = 3 eV": 4.6e-15, "kT = 5 eV": 2.6e-14, "kT = 10 eV": 1.2e-13}, "agreement": "Its first level, at 9.01 eV, is 1% above ωB97M-V's vertical ionisation energy. Its peak is 10% above that on Hartree–Fock's levels, and its rate at kT = 3 eV is 16% above theirs."}, "in_ωB97M-V": {"dipole_moment_D": 3.25, "mean_polarisability_Å³": 14.4}, "atoms_in_ωB97X-D3(BJ)_Å": "In 0.000 0.000 0.000; Cl -2.010 -1.350 0.289; As -1.569 0.951 2.751; H -3.000 1.215 2.359; H -1.586 1.874 3.954; H -1.866 -0.304 3.529", "run_times": ["ωB97X-D3(BJ) relaxations of a neutral species, with its vibrations, and its single points in four functionals and with spin–orbit coupling, and its ions at that structure, its Hartree–Fock orbitals and its dipole in small fields, in PySCF (6 atoms): 667 s on 4 vCPUs (AMD EPYC).", "ωB97X-D3(BJ) single points of a neutral and its cation, with the neutral's Hartree–Fock orbitals and G0W0 levels, in PySCF (6 atoms): 34 s on 4 vCPUs (AMD EPYC)."]}